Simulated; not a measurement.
{"formula": "LiMnF4·H2O", "space_group": "Pnma", "property": "dielectric response", "method": {"name": "r²SCAN+U (U = 1.7 eV on Mn) finite displacements for the vibrations and the Born charges, by forces and Berry phases, and HSE06 perturbation theory for the electronic permittivity, at 0 K, in its magnetic order", "program": "dft", "known_error": "In our tests of this method on magnetic insulators in which HSE06 gave a value, most of them with a U, the electronic permittivity was typically 5% from the measured one (12 crystals, whose mean errors reached 10%), and the static one typically 7% (15, many measured at room temperature, whose mean errors reached 21%), but no tested crystal was molecular or hydrogen-bonded."}, "notes": ["Perturbation theory here doesn't take r²SCAN with spin, so the electronic permittivity is HSE06's, on the same structure.", "Harmonic stretches of bonds to H lie several per cent above the real ones.", "Any group that turns in the real crystal, and would add to the static permittivity, is held here in one orientation.", "The indices and the reflectance, at normal incidence, hold well below the gap and above the vibrations, and the polarisability is by Clausius and Mossotti's relation. A single permittivity is a mean over directions, and the single index and the reflectance follow from the mean electronic permittivity. The principal indices are listed lowest first, and the birefringence is their spread.", "Tensors have x along a and y in the plane of a and b, and a Born tensor is that of the atom at its site's listed position, with a row for each direction of the field. An element's sites are numbered in the structure's order.", "The listed frequencies are harmonic, at Γ and transverse, with each degenerate set given once. Stability away from Γ wasn't calculated.", "The remaining notes are on the crystal's structure and ground state.", "In our tests on five chlorides and bromides, the gap in r²SCAN with a U was up to 1.5 eV too narrow. We have tested no fluoride, whose gap may be several eV too narrow.", "r²SCAN+U can choose the wrong magnetic order, or give one to a crystal that really has none."], "caution": "The crystal's structure or ground state is in some doubt; see the notes after the results.", "values": {"static_permittivity": 6.43, "electronic_permittivity": 2.3, "ionic_permittivity": 4.13, "refractive_index": 1.52, "principal_refractive_indices": [1.499, 1.512, 1.535], "birefringence": 0.036, "reflectance_below_the_gap": 0.042, "electronic_polarisability_Å3_per_formula_unit": 6.37, "static_permittivity_tensor": [[6.82, 0, 0], [0, 6.47, 0], [0, 0, 5.99]], "electronic_permittivity_tensor": [[2.29, 0, 0], [0, 2.36, 0], [0, 0, 2.25]], "born_charges_e": [{"site": "Li", "mean": 1.19, "tensor": [[1.11, 0, -0.02], [0, 1.36, 0], [0.11, 0, 1.1]]}, {"site": "Mn", "mean": 3.08, "tensor": [[3.23, 0.12, -0.03], [0.1, 3.02, 0.1], [-0.31, -0.16, 3.0]]}, {"site": "O", "mean": -0.93, "tensor": [[-0.87, 0, 0.01], [0, -1.14, 0], [0.07, 0, -0.79]]}, {"site": "H", "mean": 0.51, "tensor": [[0.43, -0.16, 0.02], [-0.11, 0.75, 0.08], [0.04, 0.05, 0.34]]}, {"site": "F1", "mean": -1.04, "tensor": [[-0.72, -0.13, -0.02], [-0.11, -1.61, 0.36], [0, 0.33, -0.8]]}, {"site": "F2", "mean": -1.13, "tensor": [[-1.45, 0.27, -0.61], [0.22, -0.76, 0.05], [-0.68, 0.13, -1.19]]}], "infrared_active_frequencies_cm-1": [60, 122, 139, 144, 156, 158, 163, 180, 182, 187, 194, 206, 221, 221, 241, 242, 247, 262, 264, 278, 284, 305, 316, 332, 333, 346, 359, 476, 483, 517, 545, 546, 548, 581, 603, 634, 692, 697, 1609, 1622, 3654, 3664, 3721], "permittivity_that_each_adds": [0.01, 0.0, 0.06, 0.06, 0.0, 0.03, 0.01, 0.0, 0.02, 0.02, 0.2, 0.04, 0.27, 0.02, 0.01, 0.01, 0.53, 0.34, 0.45, 0.07, 0.01, 0.21, 0.03, 0.0, 0.25, 0.07, 0.31, 0.47, 0.0, 0.09, 0.12, 0.01, 0.27, 0.07, 0.01, 0.02, 0.0, 0.02, 0.01, 0.0, 0.0, 0.0, 0.01], "other_optical_frequencies_cm-1": [67, 79, 87, 107, 120, 127, 132, 135, 140, 152, 157, 165, 170, 172, 181, 184, 187, 195, 200, 215, 217, 219, 225, 232, 244, 247, 256, 270, 286, 291, 304, 310, 312, 315, 335, 362, 380, 388, 418, 442, 497, 503, 511, 517, 520, 548, 550, 558, 560, 576, 580, 633, 670, 675, 677, 1610, 1622, 3654, 3662, 3716, 3717, 3748], "highest_polar_longitudinal_frequency_cm-1": 3752}, "structure": {"cell": {"a": 5.321, "b": 12.256, "c": 5.422}, "sites": [["Li", "4c", 0.2084, 0.25, 0.2694], ["Mn", "4a", 0, 0, 0], ["O", "4c", 0.4503, 0.25, 0.9565], ["H", "8d", 0.1029, 0.6864, 0.3642], ["F", "8d", 0.0364, 0.6407, 0.8885], ["F", "8d", 0.2198, 0.544, 0.3163]], "relaxed_in": "r²SCAN+U (U = 1.7 eV on Mn)", "starting_structure": "a calculated one from the Materials Project"}, "ground_state": {"method": "r²SCAN+U", "program": "dft", "energy_above_hull_meV_per_atom": 0, "magnetic_order": "ferromagnetic", "kind_of_order_is_decided_in_this_method": false}, "notes_on_the_results": {"notes": ["Of the 4.13 that the ions add to the mean permittivity, 0.53 comes from the vibration at 247 cm⁻¹ (kinetic energy 51% F, 27% Mn and 16% O), 0.47 from that at 476 cm⁻¹ (60% H, 15% F and 11% O) and 0.45 from that at 264 cm⁻¹ (36% Li, 35% Mn and 25% F). The lowest vibration that adds 0.1 or more is at 194 cm⁻¹ (46% F and 43% O), and adds 0.20. The polar vibrations' mean frequency, weighted by what each adds and taken over inverse squares, is 282 cm⁻¹. That leaves out those under 144 cm⁻¹, which together add only 0.07.", "The lowest optical vibration's kinetic energy is 53% F and 46% Mn, and the highest one's 92% H.", "The structure's symmetry forbids piezoelectricity.", "For comparison, the crystal was relaxed again and calculated wholly in PBEsol, with a U of 3.9 eV on Mn. Its volume there is 1.4% larger. Its gap on the k-mesh is then 2.14 eV. That gives a mean electronic permittivity of 2.59 and a static one of 6.79, with the lowest vibration at 59 cm⁻¹. That relaxation, and any run in PBEsol with phonons or Berry phases, count in this record's times, but not in its values.", "The remaining notes are on the crystal's structure and ground state.", "The magnetic order is undecided, since the lowest states are too close to rank with confidence.", "The gap depends on the order: in r²SCAN+U and on the same k-points, another state, with opposed spins and no net moment, has a gap that is 0.06 eV wider."]}, "run_times": {"this_property": ["r²SCAN+U finite-difference Γ-point phonons with their ground state (36 atoms, 48 k-points, spin-polarised): 14 min on 16 vCPUs (Intel Xeon).", "r²SCAN+U single point with Berry-phase polarisation, 30 runs (36 atoms, 108 k-points, spin-polarised): 23 s to 2.4 min each on 16 vCPUs, summing to 41 min.", "HSE06 single point (36 atoms, 18 k-points, spin-polarised): 5.8 min on 16 vCPUs (Intel Xeon).", "HSE06 DFPT permittivity and Born charges with their ground state (36 atoms, 18 k-points, further k-points of its own for the field's response, spin-polarised): 9.1 min on 32 vCPUs (Intel Xeon).", "PBEsol+U single point, 2 runs (36 atoms, 36 k-points, spin-polarised): 23 to 24 s each on 4 vCPUs (AMD EPYC).", "PBEsol+U single point (36 atoms, 100 k-points, spin-polarised): 19 s on 16 vCPUs (AMD EPYC).", "PBEsol+U search for the lowest filling of the orbitals (36 atoms, 8 k-points, spin-polarised, light settings): 75 s on 4 vCPUs (AMD EPYC).", "PBEsol+U relaxation (36 atoms, 36 k-points, spin-polarised, 8 steps): 21 s on 16 vCPUs (AMD EPYC).", "PBEsol+U single point with band energies, 3 runs (36 atoms, 100 k-points, spin-polarised): from 16 s (bands at 6 k-points) to 34 s (bands at 71 k-points) on 16 vCPUs (AMD EPYC), summing to 69 s.", "PBEsol+U DFPT Γ-point phonons, permittivity and Born charges with their ground state (36 atoms, 48 k-points, further k-points of its own for the field's response, spin-polarised): 4.8 min on 16 vCPUs (Intel Xeon).", "Together these used 23 vCPU-hours."]}}